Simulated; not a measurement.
{"property": "adsorption energy", "adsorbate": "TaF5", "adsorbate_name": "tantalum pentafluoride", "adsorbate_formula": "F5Ta", "surface": "bare anatase TiO₂(101)", "series": ["Adsorption of compounds of Ta on bare anatase TiO₂(101), changing the ligands", "Adsorption of TaF5 on bare oxides, changing the oxide"], "definition": "The energy of the slab with one adsorbate, less those of the relaxed clean slab and the free adsorbate, so that a negative one means binding. It has no zero-point, thermal or spin–orbit term.", "method": "Plane-wave PAW DFT, with a dipole correction and Gaussian smearing of 0.01 eV, extrapolated to none. r²SCAN+rVV10 relaxed the slabs at a cutoff of 570 eV with the Γ point. rev-vdW-DF2, RPBE-D3, HSE06-D3 and ωB97M-V are self-consistent single points on those structures, at 510 eV (570 for ωB97M-V). D3 is the dftd3 library's, with zero damping for RPBE and Becke–Johnson damping for HSE06. The free adsorbate is in a box, at Γ. The DFT code's cutoffs are the middle of a smooth edge, and its single points have its search for lower electronic states. The slab's runs have no spin, and that with the adsorbate was tested for a magnetic state.", "slab": "The slab was cut from the bulk crystal, with 4 corrugated layers, of which the lowest is held. Its back is bare and relaxed. Its cell has 96 O and 48 Ti, and one adsorbate on one side, which is 0.86 per nm².", "search": "The learned potential PET-MAD with D3 and another learned potential proposed poses from 208 starts and 48 further moves. DFT took a few steps in 7 trials, and went on to relax 2. The search was for the whole molecule, and didn't look for its reactions, whose products may lie much lower. Starts were put in contact, so a barrier may lie between the gas and a structure here.", "known_errors": "Against 25 measured energies of small molecules on bare MgO, TiO₂ and ZnO, r²SCAN+rVV10 passed our check. It missed them by 0.12 eV on average (20% of their mean), always binding too strongly, and changes between like cases by 0.08 eV (23%). The other methods' errors in the energies were 9% in rev-vdW-DF2, 17% in RPBE-D3, 24% in HSE06-D3 and 19% in ωB97M-V. None of those adsorbates had F or Ta, so this case counts as unchecked. In 76 adsorptions of molecules on silicon and, less often, its oxide and nitride, mostly weak ones, the mean differences from our values corrected to CCSD(T) were 8% (0.05 eV) for r²SCAN+rVV10, 10% for rev-vdW-DF2, 12% for ωB97M-V, 15% for RPBE-D3 and 17% for HSE06-D3. In 70 random cases, two searches that were at least as thorough as this one differed by over 0.05 eV in five (by up to 1.2 eV, or about 50%), and in a sixth only one of them found a minimum with the molecule whole. So a lower structure is missed in a few per cent or more. In 25 cases, 1.3 to 2 times the area moved the energy by 0.02 eV on average (1%), and 0.19 at most. In 27 cases on nine crystalline faces, a slab half as thick again moved it by 0.01 eV on average (1%) and 0.08 at most, but on rutile TiO₂(110) the thickness moved it by up to 0.3 eV (12%).", "notes": ["The energies count from a single molecule, but its vapour can be largely dimers or larger clusters, from which it would bind less strongly."], "adsorption_energy_eV": {"r²SCAN+rVV10": -2.28, "rev-vdW-DF2": -1.84, "RPBE-D3": -1.56, "HSE06-D3": -2.21, "ωB97M-V": -2.3}, "agreement": "The 5 functionals agree on the sign. They span 0.74 eV, or 32% of r²SCAN+rVV10's value.", "log10_of_the_desorption_rate_per_s": {"about": "Only an estimate, which takes the binding energy for the barrier. Its prefactor of 1e16 per second is assumed, and could be off by two or three powers of ten. Each 0.1 eV of error in the energy is about another, and r²SCAN+rVV10 mostly binds too strongly, so the true rate is probably higher, and may lie outside the range. A reaction may come first.", "150 °C": {"r²SCAN+rVV10": -11, "range_over_the_functionals": [-11, -3]}, "300 °C": {"r²SCAN+rVV10": -4, "range_over_the_functionals": [-4, 2]}}, "in_r²SCAN+rVV10": {"geometry": {"about": "A bond here is a distance within 0.4 Å of the sum of two covalent radii, or 0.3 Å with H.", "binding": "Its Ta is bonded to 1 O of the surface; 2 of its F are each bonded to 1 Ti of the surface.", "bonds_to_the_surface": {"adsorbate Ta (which had bonds to 5 F) to surface O (which had bonds to 2 Ti)": {"ang": [2.01], "bond_index_ICOBI": [0.69]}, "adsorbate F (which had bonds to 1 Ta) to surface Ti (which had bonds to 5 O)": {"ang": [2.16, 2.16], "bond_index_ICOBI": [0.23, 0.23]}}, "height_of_its_lowest_F_over_the_outermost_O_ang": 1.02, "its_most_changed_bonds_free_and_adsorbed_ang": {"Ta–F": [[1.842, 2.015], [1.877, 2.015], [1.877, 1.86], [1.842, 1.853]]}, "largest_move_in_the_slab_but_for_H_ang": {"O": 0.39}, "shortest_distance_to_its_periodic_images_ang": 7.98}, "parts_of_the_energy_eV": {"straining_the_slab": 1.42, "straining_the_adsorbate": 1.54, "joining_the_two_in_those_shapes": -5.24}, "rVV10's_term_within_the_whole_eV": -0.39, "bader_charges_e": {"net_on_the_adsorbate's_atoms": -0.16, "at_its_closest_bonds_before_and_after": {"adsorbate Ta (which had bonds to 5 F)": [3.2, 3.24], "surface O (which had bonds to 2 Ti)": [-1.04, -1.25], "adsorbate F (which had bonds to 1 Ta)": [-0.66, -0.75], "surface Ti (which had bonds to 5 O)": [2.29, 2.35]}}, "dipole_of_the_free_adsorbate_debye": 0.01, "shift_of_the_vacuum_level_on_adsorption_eV": 0.71, "vibrations": {"about": "Harmonic and unscaled. The slab is fixed but for atoms bonded to the adsorbate (unless 6.5 or more times as heavy as their partner), so some modes are partly the slab's. The zero-point change is with all of it fixed. The adsorbed list has only modes with over 12% of their kinetic energy on the adsorbate, so it may lack the Ta–O stretching against the surface, in which mostly the slab's lighter atom moves. Modes against the surface are rough, and those under 100 cm⁻¹ aren't listed.", "free_per_cm": [738, 713, 711, 660, 649, 280, 279, 237, 204, 203, 104, 102], "adsorbed_per_cm": [742, 675, 675, 634, 469, 443, 342, 331, 317, 288, 264, 247, 236, 196, 195, 187, 118, 114, 101], "change_of_zero_point_energy_on_adsorption_eV": 0.02}, "other_relaxed_structures": [{"binding": "Its Ta is bonded to 2 O of the surface; 3 of its F are each bonded to 1 Ti of the surface.", "closest_bonds": ["adsorbate Ta (which had bonds to 5 F) to surface O (which had bonds to 2 Ti), 2.05 Å", "adsorbate Ta (which had bonds to 5 F) to surface O (which had bonds to 2 Ti), 2.05 Å"], "energy_from_the_same_zero_eV": -2.03}], "structure": {"about": "In Å, from the slab's nearest atom, with z along the outward normal.", "cell_ang": [[11.325, 0.0, 0.0], [0.0, 10.247, 0.0], [0.0, 0.0, 34.0]], "adsorbate": ["Ta 0.00 0.94 1.78", "F -1.36 -0.17 2.37", "F 0.00 1.99 3.31", "F 1.36 -0.17 2.37", "F -1.37 2.21 1.03", "F 1.37 2.21 1.03"], "nearest_atoms_of_the_slab": ["O 0.00 0.00 0.00", "Ti -1.90 3.32 -0.74", "Ti 1.90 3.32 -0.74", "O 0.00 2.93 -1.03", "O -1.90 1.40 -1.54", "O 1.90 1.40 -1.54", "O 1.84 4.96 0.04", "O -1.84 4.96 0.04", "O 3.78 2.82 -0.63", "O -3.78 2.82 -0.63", "Ti 0.00 1.14 -1.68", "O 3.77 -0.15 -0.02", "O -3.76 -0.15 -0.02", "Ti -3.77 1.00 -1.45", "Ti 3.77 1.00 -1.45", "O -1.87 -2.24 -0.64", "O 1.87 -2.24 -0.64", "Ti 0.00 -1.77 -0.91"]}}, "orbital_levels_from_the_vacuum_eV": {"about": "A thin slab's edges differ from a thick crystal's, and may be those of either face. An empty level within 1.2 eV of the vacuum is left out.", "r²SCAN+rVV10": {"clean_slab_over_the_whole_zone": {"highest_filled": -7.73, "lowest_empty": -4.96}, "free_adsorbate": {"highest_filled": -10.66, "lowest_empty": -3.19}, "clean_slab_on_the_mesh": {"highest_filled": -7.85, "lowest_empty": -4.96}, "with_the_adsorbate_on_the_mesh": {"highest_filled": -8.54, "lowest_empty": -5.67, "shares_of_those_on_the_adsorbate": [0.0, 0.0]}}, "HSE06": {"clean_slab_over_the_whole_zone": {"highest_filled": -8.46, "lowest_empty": -4.55}, "free_adsorbate": {"highest_filled": -11.84, "lowest_empty": -2.84}, "clean_slab_on_the_mesh": {"highest_filled": -8.58, "lowest_empty": -4.55}, "with_the_adsorbate_on_the_mesh": {"highest_filled": -9.29, "lowest_empty": -5.29, "shares_of_those_on_the_adsorbate": [0.0, 0.0]}}}, "runs_below": "They are those on the slab with its adsorbate, and any that ran out of memory. The references' had like inputs, and are left out with their warnings. The first steps were stopped after six on purpose, which the DFT code can call a failure.", "run_times": ["relaxations with a learned potential, and not DFT (150 atoms): 28 s on one shared H100.", "search for poses with the learned potential PET-MAD-S 1.6.0 and D3 (150 atoms): 1,820 s on 16 vCPUs (AMD EPYC).", "r²SCAN+rVV10 first steps from several poses in the DFT code, 2 runs (150 atoms): 412 to 689 s each on 8 vCPUs (AMD EPYC, Intel Xeon).", "r²SCAN+rVV10 relaxation (150 atoms): 82 s on 8 vCPUs (AMD EPYC).", "r²SCAN+rVV10 forces at displaced structures, for vibrations, in the DFT code (150 atoms): 2,094 s on 8 vCPUs (AMD EPYC).", "r²SCAN+rVV10 single point, 2 runs (150 atoms): 245 to 971 s each on 8 vCPUs (AMD EPYC, Intel Xeon).", "rev-vdW-DF2 and RPBE single points (150 atoms): 84 s on 8 vCPUs (Intel Xeon).", "HSE06 single point (150 atoms): 868 s on 8 vCPUs (AMD EPYC).", "run in the DFT code that needed more memory: 970 s on 8 vCPUs (Intel Xeon).", "ωB97M-V single point (150 atoms): 2,728 s on 16 vCPUs (Intel Xeon)."]}